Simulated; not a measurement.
{"formula": "SrRuO3", "space_group": "P2_1/m", "property": "Bader charges", "method": {"name": "r²SCAN, with Bader's analysis of the density", "program": "our DFT code", "known_error": "In our tests on over 100 crystals, our DFT code's and VASP's mean charges of an element differed by 0.01 e in the median, and by about 0.3 e at most, in perchlorates, where our DFT code's match a calculation with all the electrons."}, "notes": ["Sites are numbered by element in the order of the structure's list, and are given only where an element's atoms differ by 0.05 e or more.", "A Bader charge is not an oxidation state: in a salt it's usually smaller, and in an alloy it also counts how the atoms share the space.", "Our own script averages the atoms' charges, and gives any maximum of the density on a bond between two like atoms of a non-metal or metalloid to those atoms.", "The remaining notes are on the crystal's structure and ground state.", "r²SCAN can choose the wrong magnetic order, or give one to a crystal that really has none."], "caution": "The crystal's structure or ground state is in some doubt; see the notes after the results.", "structure": {"cell": {"a": 6.19, "b": 3.241, "c": 6.656, "beta": 101.65}, "sites": [["Sr", "2e", 0.1771, 0.25, 0.2772], ["Ru", "2e", 0.6689, 0.25, 0.1635], ["O", "2e", 0.1388, 0.25, 0.8735], ["O", "2e", 0.5487, 0.25, 0.8483], ["O", "2e", 0.7573, 0.25, 0.4417]], "relaxed_in": "r²SCAN", "starting_structure": "a calculated one from the Alexandria database"}, "values": {"mean_charges_e": {"Sr": 1.61, "Ru": 1.74, "O": -1.12}, "charges_of_unlike_sites_e": {"O1": -1.14, "O2": -1.14, "O3": -1.07}, "mean_basin_volumes_Å3": {"Sr": 15.6, "Ru": 11.2, "O": 12.8}}, "ground_state": {"method": "r²SCAN", "program": "our DFT code", "energy_above_hull_meV_per_atom": 67, "magnetic_order": "antiferromagnetic"}, "notes_on_the_results": {"notes": ["The remaining notes are on the crystal's structure and ground state.", "The crystal lies 67 meV per atom above another structure of this formula, one from the Materials Project in space group Pnma.", "Without a U, the gap in r²SCAN of a compound with moments on an open d shell can be several times too narrow.", "The ground state leaves out spin–orbit coupling, which is strong on Ru, and can change or remove the moments, and with them the order and any gap."]}, "run_times": {"this_property": ["Our DFT code, r²SCAN single point with Bader charges (20 atoms, 144 k-points, spin-polarised): 31 s on 16 vCPUs (AMD EPYC)."]}}